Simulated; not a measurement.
{"formula": "Rb2TeO3", "space_group": "P-3", "property": "spin–orbit splittings at the band edges", "method": {"name": "r²SCAN with spin–orbit coupling", "program": "dft", "known_error": "In our tests on 11 semiconductors with no atom heavier than tellurium, r²SCAN's split-off energies were typically 5% under the measured ones (in Carrier and Wei, arXiv:cond-mat/0403409), while its gaps are usually too narrow, and its spin splittings have had only one test against measurement (Sakano et al., arXiv:1205.3005)."}, "notes": ["The bands, and so the gap, were made self-consistent with spin–orbit coupling, with no atom moved.", "The crystal has an inversion, which with time reversal keeps every level twofold, so no band's spins are split.", "Coordinates of k are in the reciprocal axes of the conventional cell.", "The remaining notes are on the crystal's structure and ground state.", "The gap in r²SCAN is typically 20 to 30% too narrow, by our tests."], "values": {"r²SCAN_gap_without_the_coupling_eV": 3.93, "r²SCAN_gap_with_the_coupling_eV": 3.93, "valence_top_at": "A", "conduction_bottom_at": "near k = (0.33, 0.33, 0.21)", "valence_spin_splitting_meV": 0, "valence_spin_splitting_coefficient_α_eV_Å": 0, "conduction_spin_splitting_meV": 0, "conduction_spin_splitting_coefficient_α_eV_Å": 0}, "structure": {"cell": {"a": 6.53, "c": 7.447}, "sites": [["Rb", "1a", 0, 0, 0], ["Rb", "1b", 0, 0, 0.5], ["Rb", "2d", "1/3", "2/3", 0.1282], ["Te", "2d", "1/3", "2/3", 0.651], ["O", "6g", 0.1214, 0.3857, 0.7648]], "relaxed_in": "r²SCAN", "starting_structure": "a calculated one from the Alexandria database"}, "ground_state": {"method": "r²SCAN", "program": "dft", "energy_above_hull_meV_per_atom": 0, "magnetic_order": "none"}, "notes_on_the_results": {"notes": ["Without the coupling, neither edge is a threefold level that lies clear of the other bands, so no split-off energy is given."]}, "run_times": {"this_property": ["r²SCAN+SOC single point with band energies (12 atoms, 36 k-points, with a search for the band edges over many further k-points): 12 s on 16 vCPUs (Intel Xeon)."]}}